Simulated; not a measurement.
{"material": "I4/mmm MoSi₂(110) on P6₃/mmc Cd(0001)", "family": "joints between two conductors", "design": {"substrate": "Cd", "film": "MoSi2", "fit": 1}, "method": "One abrupt interface between two stoichiometric slabs in vacuum, at 0 K, with the film strained to the substrate. Indices are on the axes of each space group's standard setting. Each crystal was relaxed beforehand in r²SCAN+rVV10 in VASP. The learned potential PET-MAD ranked its faces and endings, and with D3 chose the arrangement, and but for magnetic metals and some other magnets set the film's thinning and inner displacements and each slab's far face, which DFT holds as they are. r²SCAN+rVV10 in our DFT code (PAW, 480 eV, dipole correction) relaxed up to 6 Å on each side of the interface, and the same atoms of each slab alone, for up to three pairs of endings. The values are those of the pair with the highest work of separation less the cost of its two cuts, which is the potential's less what the bare slabs gain in DFT.", "check_against_measurements": {"summary": "The works were compared with published values for 30 pairs. The 6 pairs of solid elements, whose values rest on estimated surface energies, were 0.27 J/m² off (root mean square), but the 24 of a metal on a carbide, nitride or boride, mostly measured as liquid drops and then raised by 28% (the median by which the solid metals' calculated surface energies exceed their liquids' measured surface tensions), were 1.3 J/m² too high on average, and their differences hardly beat predicting none (1.15 against 1.26 J/m²). The work functions of 41 faces, nearly all of elements, were 0.31 eV off, and 0.11 eV too low on average. Works between other compounds, and the distance, are unchecked. About a fifth of the library was added after this comparison: most of its magnets, ordered alloys and semimetals, every crystal of over 24 atoms, and those with Pr, Nd or a noble gas.", "properties": {"work of separation": {"bar": "missed, with an error in a change of 1.18 J/m², against a bar of 0.45 and 1.44 for predicting no change", "least_change_taken_as_resolved": "1.45 J/m²"}, "contact potential": {"bar": "missed, with an error in a change of 0.41 eV, against a bar of 0.30 and 0.82 for predicting no change", "least_change_taken_as_resolved": "0.45 eV"}}}, "warnings": ["Nothing tests how far the two crystals would react in time, or whether this interface could be grown. Other faces, endings or oxygen contents can give very different values."], "substrate": {"formula": "Cd", "space_group": "P6_3/mmc", "lattice_lengths_A": [2.981, 2.981, 5.549], "face": "(0001)", "cells_in_the_ending": 1, "outer_planes_before_relaxing": "Cd, Cd at 2.8 Å", "bare_work_function_eV": 3.81}, "film": {"formula": "MoSi2", "space_group": "I4/mmm", "lattice_lengths_A": [3.198, 3.198, 7.817], "face": "(110)", "cells_in_the_ending": 1, "outer_planes_before_relaxing": "MoSi₂, MoSi₂ at 2.3 Å", "on_the_relaxed_bare_face": "each element's outermost atom lies at a depth of 0.0 Å for Si and 0.1 Å for Mo", "note": "The lattice lengths are the unstrained crystal's, and the bare levels the strained film's.", "bare_work_function_eV": 4.17}, "fit": "3 cells of MoSi₂(110) on 7 of Cd(0001), with [3-3-1] along [5-4-10], in 53.9 Å² and 89 atoms; the film is strained by +0.9% and +0.7% in the plane and −0.1% along its normal", "values": {"work_of_separation_J_per_m2": 1.47, "shortest_distance_across_A": 2.73, "contact_potential_eV": 0.36}, "standard_errors": {}, "definitions": {"work_of_separation_J_per_m2": "The energy to part the interface into two relaxed slabs, with the film still strained.", "shortest_distance_across_A": "The shortest distance between an atom of the substrate and one of the film.", "contact_potential_eV": "The film's work function less the substrate's, on the bare faces that join."}, "search": ["the learned potential PET-MAD, with D3's dispersion, relaxed 32 placings, and has a work of separation of 1.85 J/m² for this one", "Cd ends, before relaxing and in one cell of its face, in Cd, Cd at 2.8 Å", "MoSi₂ ends, before relaxing and in one cell of its face, in MoSi₂, MoSi₂ at 2.3 Å"], "other_endings": [], "bonding": "shortest distance across 2.73 Å (Si–Cd, the film's atom first); contacts within 1.17 times their covalent radii and 0.7 Å of both atoms' shortest: Si–Cd 11.1 per nm² at 2.73–2.84 Å, Mo–Cd 13.0 per nm² at 2.89–3.06 Å", "structure": {"cell_A": [[-1.49, 7.745, 0.0], [-5.962, -5.163, 0.0], [0.0, 0.0, 38.4]], "symbols": "Cd Cd Cd Cd Cd Cd Cd Cd Cd Cd Cd Cd Cd Cd Cd Cd Cd Cd Cd Cd Cd Cd Cd Cd Cd Cd Cd Cd Cd Cd Cd Cd Cd Cd Cd Mo Si Si Mo Si Si Mo Si Si Mo Si Si Mo Si Si Mo Si Si Mo Si Si Mo Si Si Mo Si Si Mo Si Si Mo Si Si Mo Si Si Mo Si Si Mo Si Si Mo Si Si Mo Si Si Mo Si Si Mo Si Si", "substrate_atoms": 35, "positions_from_the_learned_potential_A": [[-2.99, -1.72, 6.86], [-4.47, -0.86, 9.68], [-2.98, -1.72, 12.4], [-4.48, -0.88, 15.19], [-2.82, -1.78, 17.81], [-4.48, 0.86, 6.86], [-5.96, 1.72, 9.68], [-4.47, 0.86, 12.4], [-5.95, 1.72, 15.17], [-4.46, 0.67, 17.82], [-1.5, 0.86, 6.86], [-2.98, 1.72, 9.68], [-1.49, 0.86, 12.4], [-3.02, 1.71, 15.03], [-1.52, 0.85, 17.49], [-2.99, 3.44, 6.86], [-4.47, 4.3, 9.68], [-2.98, 3.44, 12.4], [-4.48, 4.3, 15.01], [-3.14, 3.31, 17.73], [-5.97, 3.44, 6.86], [-5.96, -3.44, 9.68], [-5.96, 3.44, 12.4], [-5.95, -3.42, 15.07], [-6.02, 3.59, 17.77], [-5.97, -1.72, 6.86], [-1.49, 4.3, 9.68], [-5.96, -1.72, 12.4], [-1.5, 4.3, 15.19], [-6.17, -1.71, 17.85], [-1.5, 6.02, 6.86], [-1.49, -0.86, 9.68], [-1.49, 6.02, 12.4], [-1.48, -0.9, 15.06], [-1.38, 6.14, 17.81], [-2.26, -1.35, 31.45], [-1.25, 5.53, 31.54], [-4.76, -0.48, 31.53], [-1.51, 0.8, 29.27], [-3.49, -0.93, 29.32], [-2.52, 5.96, 29.32], [-2.26, -1.35, 27.06], [-1.24, 5.52, 27.06], [-4.76, -0.49, 27.06], [-1.51, 0.8, 24.81], [-3.48, -0.93, 24.83], [-2.52, 5.97, 24.83], [-2.26, -1.36, 22.59], [-1.24, 5.53, 22.57], [-4.76, -0.48, 22.57], [-1.51, 0.8, 20.39], [-3.5, -0.91, 20.38], [-2.51, 5.96, 20.38], [-0.77, 2.95, 31.45], [-4.23, -3.08, 31.54], [-3.27, 3.82, 31.53], [-5.98, -0.06, 29.27], [-2.0, 3.38, 29.32], [-5.5, -2.64, 29.32], [-0.77, 2.95, 27.06], [-4.22, -3.08, 27.06], [-3.27, 3.82, 27.06], [-5.98, -0.06, 24.82], [-1.99, 3.38, 24.83], [-5.5, -2.64, 24.82], [-0.76, 2.96, 22.59], [-4.22, -3.08, 22.57], [-3.27, 3.82, 22.56], [-5.99, -0.06, 20.37], [-2.0, 3.38, 20.36], [-5.49, -2.63, 20.38], [-5.24, 2.09, 31.45], [-2.74, 1.23, 31.54], [-0.29, 0.38, 31.53], [-4.49, 4.24, 29.27], [-6.47, 2.52, 29.32], [-4.01, 1.66, 29.32], [-5.24, 2.09, 27.06], [-2.73, 1.22, 27.06], [-0.29, 0.37, 27.06], [-4.49, 4.24, 24.81], [-6.46, 2.51, 24.82], [-4.01, 1.67, 24.82], [-5.24, 2.09, 22.57], [-2.73, 1.22, 22.56], [-0.29, 0.38, 22.56], [-4.49, 4.25, 20.35], [-6.48, 2.52, 20.37], [-3.99, 1.67, 20.37]], "relaxed_positions_A": [[-2.99, -1.72, 6.86], [-4.47, -0.86, 9.68], [-2.98, -1.72, 12.4], [-4.45, -0.88, 15.22], [-2.86, -1.76, 17.89], [-4.48, 0.86, 6.86], [-5.96, 1.72, 9.68], [-4.47, 0.86, 12.4], [-5.92, 1.74, 15.28], [-4.46, 0.71, 17.87], [-1.5, 0.86, 6.86], [-2.98, 1.72, 9.68], [-1.49, 0.86, 12.4], [-2.98, 1.72, 15.09], [-1.52, 0.86, 17.59], [-2.99, 3.44, 6.86], [-4.47, 4.3, 9.68], [-2.98, 3.44, 12.4], [-4.45, 4.3, 14.99], [-3.12, 3.33, 17.77], [-5.97, 3.44, 6.86], [-5.96, -3.44, 9.68], [-5.96, 3.44, 12.4], [-5.92, -3.44, 15.15], [-6.01, 3.55, 17.84], [-5.97, -1.72, 6.86], [-1.49, 4.3, 9.68], [-5.96, -1.72, 12.4], [-1.47, 4.32, 15.24], [-6.11, -1.72, 17.9], [-1.5, 6.02, 6.86], [-1.49, -0.86, 9.68], [-1.49, 6.02, 12.4], [-1.46, -0.88, 15.14], [-1.4, 6.12, 17.85], [-2.26, -1.35, 31.52], [-1.25, 5.53, 31.6], [-4.76, -0.48, 31.6], [-1.52, 0.8, 29.34], [-3.49, -0.93, 29.38], [-2.52, 5.96, 29.38], [-2.26, -1.36, 27.12], [-1.25, 5.52, 27.12], [-4.76, -0.49, 27.12], [-1.52, 0.8, 24.87], [-3.49, -0.93, 24.87], [-2.52, 5.96, 24.87], [-2.27, -1.37, 22.63], [-1.25, 5.52, 22.6], [-4.76, -0.49, 22.6], [-1.51, 0.79, 20.49], [-3.49, -0.92, 20.41], [-2.51, 5.95, 20.41], [-0.77, 2.95, 31.52], [-4.23, -3.08, 31.6], [-3.27, 3.82, 31.6], [-5.99, -0.06, 29.34], [-2.0, 3.37, 29.38], [-5.5, -2.64, 29.38], [-0.77, 2.95, 27.12], [-4.23, -3.08, 27.12], [-3.27, 3.82, 27.12], [-5.99, -0.06, 24.87], [-2.0, 3.37, 24.87], [-5.5, -2.64, 24.87], [-0.77, 2.96, 22.63], [-4.23, -3.08, 22.6], [-3.27, 3.81, 22.59], [-6.0, -0.07, 20.38], [-2.01, 3.37, 20.39], [-5.51, -2.65, 20.41], [-5.24, 2.09, 31.52], [-2.74, 1.23, 31.6], [-0.29, 0.38, 31.6], [-4.5, 4.24, 29.34], [-6.47, 2.51, 29.38], [-4.01, 1.66, 29.38], [-5.24, 2.09, 27.12], [-2.74, 1.22, 27.12], [-0.29, 0.37, 27.12], [-4.5, 4.23, 24.87], [-6.47, 2.51, 24.87], [-4.01, 1.66, 24.87], [-5.24, 2.09, 22.62], [-2.75, 1.22, 22.61], [-0.28, 0.37, 22.61], [-4.49, 4.24, 20.36], [-6.5, 2.52, 20.38], [-3.99, 1.66, 20.38]], "largest_force_eV_per_A": 0.05}, "run_times": ["structure search with the learned potential PET-MAD and D3 (89 atoms): 128 s on 16 vCPUs (AMD EPYC).", "r²SCAN+rVV10 relaxation of a slab in our DFT code, 3 runs (35 to 89 atoms): 14 to 88 s each on 16 vCPUs (AMD EPYC).", "r²SCAN+rVV10 single point of a slab in our DFT code, 3 runs (35 to 89 atoms): 32 to 225 s each on 16 vCPUs (AMD EPYC)."]}